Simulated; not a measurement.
{"material": "amorphous HfAl₂O₅", "defect": "interstitial C", "method": "These results are calculated by density functional theory, in the hybrid HSE06 unless a key names another functional. The film is modelled by 6 periodic cells, with no surface, which were chosen from 8 for a low energy and a wide gap. First the learned potential PET-MAD-S 1.6 quenched them from the melt at about 70 K/ps, with springs to keep hot anions from pairing. r²SCAN then aged each by keeping whichever of over 100 local disturbances lowered it, and r²SCAN+rVV10 relaxed it to zero stress. Plain r²SCAN then relaxed its atoms once more. Each site is a random hollow of a cell. The film only relaxes about the defect, and isn't melted or annealed with it, so an impurity that was there during growth may be bonded otherwise. The search can move the defect by a bond or more, and to another place at each charge. Our plane-wave PAW DFT code relaxed each charge at fixed volume and spin, first in r²SCAN (500 eV) from distorted starts and from the neighbouring charges' structures, and then in HSE06 (450 eV) from the best of those, at the k-point (¼, ¼, ¼), with Γ too for the band edges. Spin–orbit coupling and zero-point motion are left out. Charged cells have Kumagai and Oba's correction, and vertical levels that of Gake et al., both in our own code, with the film's dielectric constants from perturbation theory in r²SCAN, at Γ in one to three of its cells.", "known_error": "In our tests, mostly on vacancies, H and main-group guests in oxides and nitrides, a site's thermodynamic level in HSE06 moved by 0.05 eV in VASP at the same structures (root mean square), by 0.2 in a cell four times as large, and by 0.2 with 60% more starts, which moved a mean of six sites by 0.1. Most hardly moved, and a few by 1 eV or more. Those starts moved HSE06's vertical levels by 0.4 eV, and formation energies in both HSE06 and r²SCAN by 0.2, apart from two sites in Si₃N₄. Where we compared them, HSE06's gaps of such cells lay from about 1.5 eV under measured ones (SiO₂ and AlN) to about 1 over (Nb₂O₅), so whether a level near an edge is in a real film's gap isn't settled.", "check_against_measurements": "In HSE06, eleven vertical levels in amorphous oxides were 0.9 eV from measured absorption, photoemission and detrapping energies (root mean square), which misses our bar of 0.6, though an absorption also has the attraction that these leave out. The error in a change was 1.2 eV, against 2.1 for predicting none. HSE06's thermodynamic levels in two silicate glasses failed against redox potentials in melts: under 80% of pairs were in order, and changes were worse than predicting none. A melt compensates each charge and these cells don't, and the errors follow the defect's charge, by about 1 eV for each unit.", "definitions": "A level is the Fermi level at which two relaxed charges are equal in energy, whatever barrier lies between them. A vertical level keeps the atoms of its first charge, and has no attraction between electron and hole. Each method's edges are its own highest filled and lowest empty levels of the same cell with nothing added. They can be tail states, and they and the film's own traps can lie on the miscoordinated atoms that a fast quench leaves. U is the level at which a charge gains an electron less that at which it loses one. It is given only at sites where every carrier is on or beside the defect, and the spin on the C changes in both steps with no bond between anions made or broken, so its mean needn't be the difference of the mean levels. A carrier counts as spread if under about half of it lies in a sphere of 15 atoms' volume. So small a cell can't hold a shallow, hydrogen-like state. A state with no unpaired electron is spin-restricted. Each method has its own state of each charge, which is the lowest that it found, except that one with a spread carrier has to be 0.7 eV lower to count, and one with a carrier trapped elsewhere 0.5 eV. Charges that weren't tried can be lower, as the film itself can trap further carriers. A bond is any contact within 0.45 Å of the covalent radii's sum that no third atom bridges at over 80°. Formation energies have the Fermi level at the method's own valence edge, and exchange atoms with graphite. They leave out what the glass itself gained, where undoing the defect shows a gain. If the C held all the change, its formal valence would be the charge. An atom's spin or share is that in its Voronoi cell.", "charges_tried": ["+4", "+3", "+2", "+1", "0", "−1", "−2", "−3", "−4"], "site": "6 of 6", "place_angstrom": [6.83, 2.98, 3.9], "the_host_cells_atoms_by_number_of_bonds_in_r2scan": {"Al": {"4": 12, "5": 16}, "Hf": {"5": 1, "6": 6, "7": 6, "8": 1}, "O": {"2": 1, "3": 59, "4": 10}}, "structure_before_relaxing_made_from_the_r2scan_host": {"lattice_angstrom": [[10.791, 0.1, -0.042], [0.098, 10.955, 0.252], [-0.041, 0.252, 10.757]], "positions_angstrom": {"Al1": [6.26, 1.24, 0.0], "Al2": [2.2, 8.17, 2.0], "Al3": [8.25, 2.68, 8.55], "Al4": [1.73, 4.39, 8.65], "Al5": [5.03, 7.85, 1.93], "Al6": [6.22, 3.87, 6.17], "Al7": [8.32, 8.06, 10.44], "Al8": [5.21, 2.36, 2.54], "Al9": [2.79, 6.66, 9.93], "Al10": [5.79, 10.55, 2.61], "Al11": [7.37, 8.32, 4.0], "Al12": [9.44, 3.88, 0.47], "Al13": [7.8, 1.38, 5.52], "Al14": [8.97, 5.98, 2.09], "Al15": [10.79, 7.15, 8.44], "Al16": [3.87, 10.4, 11.01], "Al17": [1.21, 5.73, 1.28], "Al18": [8.58, 11.52, 2.58], "Al19": [5.78, 8.23, 9.68], "Al20": [8.44, 5.61, 4.8], "Al21": [10.71, 4.69, 6.47], "Al22": [3.26, 4.06, 3.18], "Al23": [4.01, 8.1, 4.74], "Al24": [6.09, 8.08, 6.47], "Al25": [4.8, 5.66, 8.22], "Al26": [1.66, 9.48, 9.8], "Al27": [0.92, 7.46, 5.62], "Al28": [5.47, 5.59, 3.84], "Hf29": [10.23, 8.89, 2.64], "Hf30": [9.37, 9.44, 5.95], "Hf31": [7.17, 10.64, 8.34], "Hf32": [10.33, 0.57, 7.71], "Hf33": [10.05, 2.88, 3.55], "Hf34": [2.32, 0.38, 2.7], "Hf35": [3.43, 1.25, 8.37], "Hf36": [2.83, 5.14, 5.9], "Hf37": [5.97, 4.76, 0.58], "Hf38": [10.67, 1.09, 0.13], "Hf39": [4.91, 0.54, 5.57], "Hf40": [1.71, 1.91, 5.59], "Hf41": [2.41, 3.09, 0.57], "Hf42": [7.77, 5.65, 8.47], "O43": [0.86, 5.72, 5.5], "O44": [2.72, 6.77, 0.94], "O45": [7.21, 1.45, 9.35], "O46": [5.57, 7.2, 4.8], "O47": [9.09, 5.53, 6.43], "O48": [10.81, 8.14, 6.98], "O49": [5.6, 0.9, 3.52], "O50": [2.68, 7.49, 5.71], "O51": [5.9, 4.79, 9.34], "O52": [7.29, 10.73, 6.12], "O53": [8.58, 4.13, 9.64], "O54": [1.34, 9.62, 2.91], "O55": [8.56, 1.6, 7.09], "O56": [5.67, 6.25, 2.12], "O57": [6.11, 2.66, 1.03], "O58": [10.48, 11.08, 5.95], "O59": [9.45, 4.78, 3.56], "O60": [13.15, 9.38, 0.61], "O61": [-0.23, 8.3, 4.61], "O62": [5.24, 0.49, 7.6], "O63": [3.12, 10.33, 9.27], "O64": [6.23, 6.52, 7.42], "O65": [3.43, 2.3, 2.33], "O66": [1.74, 5.21, 10.32], "O67": [4.63, 0.95, 10.21], "O68": [6.18, 8.89, 2.85], "O69": [10.48, 3.11, 5.49], "O70": [4.88, 9.38, 5.66], "O71": [2.99, 0.43, 4.6], "O72": [7.94, 4.74, 1.31], "O73": [0.72, 7.22, 2.28], "O74": [6.04, 8.93, 8.05], "O75": [3.65, 8.19, 3.02], "O76": [0.9, 1.64, 3.52], "O77": [6.84, 4.92, 4.86], "O78": [8.54, 1.55, 3.9], "O79": [2.66, 2.94, 9.29], "O80": [6.27, 2.23, 5.59], "O81": [9.27, 2.2, 1.54], "O82": [0.21, 5.32, 8.19], "O83": [8.55, 9.76, 3.69], "O84": [9.18, 7.19, 9.13], "O85": [7.08, 11.22, 1.61], "O86": [5.12, 3.91, 3.25], "O87": [10.29, 5.37, 1.04], "O88": [3.62, 1.88, 6.47], "O89": [7.38, 3.86, 7.48], "O90": [9.89, 10.69, 1.68], "O91": [5.02, 8.71, 0.38], "O92": [1.57, 3.71, 6.96], "O93": [3.66, 5.63, 4.08], "O94": [1.4, 7.78, 9.37], "O95": [8.26, 6.88, 3.54], "O96": [2.59, 3.49, 4.71], "O97": [9.1, 9.95, 7.92], "O98": [0.3, 10.55, 9.79], "O99": [7.71, 8.2, 5.74], "O100": [4.42, 7.06, 9.39], "O101": [9.05, 7.74, 1.29], "O102": [0.27, 3.23, 10.95], "O103": [1.8, 1.01, 0.75], "O104": [1.81, 4.34, 2.19], "O105": [6.94, 6.92, 10.24], "O106": [2.96, 5.63, 8.12], "O107": [7.37, 9.47, 10.03], "O108": [9.83, 1.94, 9.12], "O109": [1.49, 0.99, 7.46], "O110": [4.17, 10.64, 2.01], "O111": [4.07, 4.28, 0.65], "O112": [4.7, 4.6, 6.67], "C113": [6.83, 2.98, 3.9]}}, "gap_in_hse06_ev": 5.51, "gap_in_r2scan_ev": 4.44, "levels": [{"charges": "+4/+3", "above_valence_edge_in_hse06_ev": 3.06, "below_conduction_edge_in_hse06_ev": 2.45, "above_valence_edge_in_r2scan_ev": 2.16}, {"charges": "+3/+2", "above_valence_edge_in_hse06_ev": 0.95, "below_conduction_edge_in_hse06_ev": 4.56, "above_valence_edge_in_r2scan_ev": 0.04}, {"charges": "+2/+1", "above_valence_edge_in_hse06_ev": 3.71, "below_conduction_edge_in_hse06_ev": 1.8, "above_valence_edge_in_r2scan_ev": 2.76}, {"charges": "+1/0", "above_valence_edge_in_hse06_ev": 3.03, "below_conduction_edge_in_hse06_ev": 2.48, "above_valence_edge_in_r2scan_ev": 2.3, "notes_on_hse06": ["Here neither charge is the lowest anywhere in the gap."]}, {"charges": "0/−1", "above_valence_edge_in_hse06_ev": 3.36, "below_conduction_edge_in_hse06_ev": 2.15, "above_valence_edge_in_r2scan_ev": 2.3, "notes_on_hse06": ["Here neither charge is the lowest anywhere in the gap."]}, {"charges": "−1/−2", "above_valence_edge_in_hse06_ev": 3.16, "below_conduction_edge_in_hse06_ev": 2.35, "above_valence_edge_in_r2scan_ev": 2.41}, {"charges": "−2/−3", "above_valence_edge_in_hse06_ev": 5.06, "below_conduction_edge_in_hse06_ev": 0.45, "above_valence_edge_in_r2scan_ev": 4.06}, {"charges": "−3/−4", "above_valence_edge_in_hse06_ev": 2.7, "below_conduction_edge_in_hse06_ev": 2.81, "above_valence_edge_in_r2scan_ev": 2.0}, {"charges": "+4/+2", "above_valence_edge_in_hse06_ev": 2.01, "below_conduction_edge_in_hse06_ev": 3.5, "above_valence_edge_in_r2scan_ev": 1.1}, {"charges": "+2/0", "above_valence_edge_in_hse06_ev": 3.37, "below_conduction_edge_in_hse06_ev": 2.14, "above_valence_edge_in_r2scan_ev": 2.53}, {"charges": "0/−2", "above_valence_edge_in_hse06_ev": 3.26, "below_conduction_edge_in_hse06_ev": 2.25, "above_valence_edge_in_r2scan_ev": 2.35}, {"charges": "−2/−4", "above_valence_edge_in_hse06_ev": 3.88, "below_conduction_edge_in_hse06_ev": 1.63, "above_valence_edge_in_r2scan_ev": 3.03}, {"charges": "+2/−2", "above_valence_edge_in_hse06_ev": 3.31, "below_conduction_edge_in_hse06_ev": 2.2, "above_valence_edge_in_r2scan_ev": 2.44}], "vertical_levels": [{"from_charge": "+3", "to_charge": "+4", "above_valence_edge_in_hse06_ev": 0.35, "below_conduction_edge_in_hse06_ev": 5.16}, {"from_charge": "+3", "to_charge": "+2", "above_valence_edge_in_hse06_ev": 4.61, "below_conduction_edge_in_hse06_ev": 0.9}, {"from_charge": "+2", "to_charge": "+1", "above_valence_edge_in_hse06_ev": 5.32, "below_conduction_edge_in_hse06_ev": 0.19}, {"from_charge": "+1", "to_charge": "+2", "above_valence_edge_in_hse06_ev": 2.0, "below_conduction_edge_in_hse06_ev": 3.51}, {"from_charge": "+1", "to_charge": "0", "above_valence_edge_in_hse06_ev": 5.76, "below_conduction_edge_in_hse06_ev": -0.25, "notes_on_hse06": ["Here it lies within the conduction band."]}, {"from_charge": "0", "to_charge": "+1", "above_valence_edge_in_hse06_ev": 1.38, "below_conduction_edge_in_hse06_ev": 4.13}, {"from_charge": "−1", "to_charge": "0", "above_valence_edge_in_hse06_ev": 1.16, "below_conduction_edge_in_hse06_ev": 4.35}, {"from_charge": "−1", "to_charge": "−2", "above_valence_edge_in_hse06_ev": 4.38, "below_conduction_edge_in_hse06_ev": 1.13}, {"from_charge": "−2", "to_charge": "−1", "above_valence_edge_in_hse06_ev": 1.78, "below_conduction_edge_in_hse06_ev": 3.73}, {"from_charge": "−2", "to_charge": "−3", "above_valence_edge_in_hse06_ev": 6.52, "below_conduction_edge_in_hse06_ev": -1.01, "notes_on_hse06": ["Here it lies within the conduction band."]}, {"from_charge": "−3", "to_charge": "−2", "above_valence_edge_in_hse06_ev": 1.85, "below_conduction_edge_in_hse06_ev": 3.66}, {"from_charge": "−3", "to_charge": "−4", "above_valence_edge_in_hse06_ev": 5.23, "below_conduction_edge_in_hse06_ev": 0.28}, {"from_charge": "−4", "to_charge": "−3", "above_valence_edge_in_hse06_ev": 1.14, "below_conduction_edge_in_hse06_ev": 4.37}], "u_by_charge_in_hse06_ev": {"+3": -2.11, "+2": 2.76, "+1": -0.68, "0": 0.34, "−1": -0.21, "−2": 1.9, "−3": -2.36}, "states_in_hse06": [{"charge": "+4", "unpaired_electrons": 0, "lowest_of_the_charges_tried_at_fermi_levels": "below 2.01 eV", "formation_energy_in_r2scan_ev": -2.53, "correction_included_in_hse06_ev": 2.29, "bonds_of_the_added_C": "O at 1.24, O at 1.27, O at 1.30 Å", "unpaired_electrons_tried_in_either_method": [0], "starts": {"HSE06": 1, "r²SCAN": 12}, "largest_force_ev_per_angstrom": 0.027, "relaxed_positions_of_atoms_that_moved_over_0.15_angstrom": {"Al1": [6.25, 1.3, -0.15], "Al5": [5.06, 7.99, 1.98], "Al8": [4.88, 2.76, 1.67], "Al13": [8.37, 0.85, 5.46], "Al18": [8.53, 11.85, 2.44], "Al22": [3.12, 4.12, 3.02], "Al27": [1.01, 7.3, 5.58], "Al28": [5.67, 5.83, 3.79], "Hf30": [9.46, 9.09, 6.0], "Hf37": [6.07, 5.05, 0.42], "Hf39": [4.83, 0.28, 5.82], "Hf41": [2.11, 3.06, 0.56], "O48": [10.98, 8.03, 6.98], "O49": [5.61, 0.84, 3.82], "O50": [2.77, 7.24, 5.57], "O52": [7.05, 10.81, 6.15], "O56": [5.76, 6.4, 2.1], "O57": [6.11, 2.89, 0.49], "O58": [10.08, 11.01, 5.87], "O61": [-0.13, 8.16, 4.61], "O62": [5.19, 0.48, 7.77], "O68": [6.18, 9.05, 2.93], "O70": [4.72, 9.24, 5.88], "O80": [6.0, 2.35, 5.31], "O81": [9.24, 2.35, 1.51], "O83": [8.61, 9.61, 3.94], "O85": [6.94, 11.54, 1.69], "O86": [5.84, 2.95, 3.18], "O90": [9.72, 10.77, 1.72], "O93": [4.03, 5.29, 4.01], "O100": [4.51, 6.93, 9.64], "O104": [1.59, 4.33, 2.18], "O111": [4.21, 4.35, 1.37], "C113": [5.85, 2.1, 4.07]}}, {"charge": "+3", "unpaired_electrons": 1, "carriers": "on or beside the defect", "formation_energy_in_r2scan_ev": -0.37, "correction_included_in_hse06_ev": 1.24, "bonds_of_the_added_C": "O at 1.29, O at 1.36, O at 1.37 Å", "atoms_with_most_spin": [{"atom": "C113", "spin": 0.54}, {"atom": "O86", "spin": 0.12, "from_the_added_atom_angstrom": 1.3, "bonds": "C at 1.29, Al at 1.74 Å"}, {"atom": "O49", "spin": 0.1, "from_the_added_atom_angstrom": 1.4, "bonds": "C at 1.37, Al at 1.77, Hf at 2.18 Å"}, {"atom": "O80", "spin": 0.1, "from_the_added_atom_angstrom": 1.4, "bonds": "C at 1.36, Al at 1.83, Al at 2.24, Hf at 2.44 Å"}], "unpaired_electrons_tried_in_either_method": [1], "starts": {"HSE06": 1, "r²SCAN": 25}, "largest_force_ev_per_angstrom": 0.035, "relaxed_positions_of_atoms_that_moved_over_0.15_angstrom": {"Al1": [6.22, 1.29, -0.13], "Al8": [4.9, 2.76, 1.77], "Al13": [8.22, 0.96, 5.47], "Al18": [8.52, 11.87, 2.42], "Al22": [3.11, 4.12, 3.02], "Al28": [5.65, 5.8, 3.81], "Hf30": [9.4, 9.16, 5.99], "Hf37": [6.07, 5.02, 0.44], "Hf39": [4.86, 0.33, 5.76], "Hf41": [2.14, 3.06, 0.54], "O48": [10.94, 8.07, 6.98], "O49": [5.86, 0.66, 3.85], "O50": [2.75, 7.28, 5.57], "O52": [7.13, 10.68, 6.22], "O57": [6.08, 2.88, 0.54], "O58": [9.99, 11.08, 5.87], "O65": [3.28, 2.3, 2.26], "O70": [4.74, 9.27, 5.85], "O80": [6.37, 2.21, 5.37], "O81": [9.24, 2.36, 1.47], "O83": [8.58, 9.58, 3.91], "O85": [6.96, 11.5, 1.64], "O86": [5.77, 2.88, 3.28], "O90": [9.72, 10.78, 1.72], "O93": [3.99, 5.32, 4.0], "O100": [4.49, 6.92, 9.62], "O104": [1.59, 4.33, 2.17], "O111": [4.21, 4.33, 1.4], "C113": [5.7, 1.98, 4.2]}}, {"charge": "+2", "unpaired_electrons": 0, "carriers": "on or beside the defect", "lowest_of_the_charges_tried_at_fermi_levels": "above 2.01 eV and below 3.31 eV", "formation_energy_in_r2scan_ev": -0.34, "correction_included_in_hse06_ev": 0.57, "bonds_of_the_added_C": "O at 1.29, O at 1.31, Hf at 2.38 Å", "other_minima": [{"uncorrected_energy_over_this_in_hse06_ev": 0.2, "unpaired_electrons": 0}], "unpaired_electrons_tried_in_either_method": [0, 2], "starts": {"HSE06": 2, "r²SCAN": 36}, "largest_force_ev_per_angstrom": 0.035, "relaxed_positions_of_atoms_that_moved_over_0.15_angstrom": {"Al10": [5.65, 10.48, 2.59], "Al11": [7.23, 8.26, 4.04], "Al12": [9.46, 4.09, 0.38], "Al13": [8.12, 1.27, 5.55], "Al18": [8.36, 11.11, 2.5], "Al22": [3.38, 4.18, 2.99], "Hf33": [11.02, 3.63, 3.53], "Hf40": [1.86, 1.93, 5.58], "O58": [9.96, 11.27, 5.88], "O59": [9.6, 5.03, 3.55], "O69": [10.62, 3.26, 5.45], "O78": [8.48, 1.5, 3.66], "O80": [6.5, 2.16, 5.54], "O81": [8.9, 1.93, 1.65], "O85": [6.91, 11.07, 1.52], "O86": [5.17, 3.82, 3.39], "O87": [10.29, 5.53, 0.93], "O90": [9.81, 10.57, 1.62], "O96": [2.39, 3.63, 4.51], "O102": [0.08, 3.18, 11.37], "O111": [3.99, 4.32, 1.06], "C113": [9.17, 2.28, 2.86]}}, {"charge": "+1", "unpaired_electrons": 1, "carriers": "on or beside the defect", "formation_energy_in_r2scan_ev": 2.42, "correction_included_in_hse06_ev": 0.15, "bonds_of_the_added_C": "O at 1.40, O at 1.40, Hf at 2.21 Å", "atoms_with_most_spin": [{"atom": "C113", "spin": 0.65}], "other_minima": [{"uncorrected_energy_over_this_in_hse06_ev": 0.13, "unpaired_electrons": 1}], "unpaired_electrons_tried_in_either_method": [1], "starts": {"HSE06": 2, "r²SCAN": 36}, "largest_force_ev_per_angstrom": 0.019, "relaxed_positions_of_atoms_that_moved_over_0.15_angstrom": {"Al13": [8.17, 1.32, 5.47], "Al18": [8.4, 11.19, 2.5], "Al22": [3.4, 4.19, 2.99], "Hf33": [10.92, 3.58, 3.42], "Hf39": [5.08, 0.57, 5.55], "Hf40": [1.88, 1.98, 5.55], "O55": [8.67, 1.79, 7.12], "O58": [10.0, 11.28, 5.85], "O59": [9.65, 5.13, 3.64], "O69": [10.66, 3.28, 5.37], "O76": [1.03, 1.62, 3.63], "O78": [8.48, 1.52, 3.54], "O80": [6.51, 2.19, 5.53], "O81": [8.88, 2.04, 1.4], "O85": [6.95, 11.09, 1.5], "O96": [2.53, 3.63, 4.54], "O102": [0.16, 3.16, 11.36], "O111": [3.97, 4.34, 1.05], "C113": [9.19, 2.4, 2.71]}}, {"charge": "0", "unpaired_electrons": 0, "carriers": "on or beside the defect", "formation_energy_in_r2scan_ev": 4.73, "bonds_of_the_added_C": "O at 1.44, O at 1.46, Al at 1.96, Al at 1.97 Å", "other_minima": [{"uncorrected_energy_over_this_in_hse06_ev": 0.16, "unpaired_electrons": 0}, {"uncorrected_energy_over_this_in_hse06_ev": 0.98, "unpaired_electrons": 2}], "unpaired_electrons_tried_in_either_method": [0, 2], "starts": {"HSE06": 3, "r²SCAN": 45}, "largest_force_ev_per_angstrom": 0.031, "relaxed_positions_of_atoms_that_moved_over_0.15_angstrom": {"Al8": [6.3, 2.46, 2.73], "Al10": [5.64, 10.61, 2.55], "Al11": [7.22, 8.32, 4.07], "Al13": [8.0, 1.59, 5.56], "Al18": [8.32, 11.07, 2.5], "Al22": [3.45, 3.95, 2.95], "Hf33": [10.62, 3.33, 3.34], "Hf36": [2.91, 5.12, 5.77], "Hf37": [5.84, 4.72, 0.7], "Hf38": [10.7, 0.9, 0.11], "O51": [5.79, 4.8, 9.45], "O52": [7.46, 10.91, 6.14], "O54": [1.3, 9.64, 2.77], "O55": [8.83, 1.91, 7.06], "O59": [9.52, 5.01, 3.57], "O65": [3.22, 2.25, 2.26], "O69": [10.8, 3.3, 5.32], "O78": [8.84, 2.19, 4.12], "O81": [9.19, 2.55, 1.92], "O85": [6.9, 11.07, 1.42], "O86": [5.37, 3.89, 3.08], "O90": [9.76, 10.64, 1.59], "O92": [1.72, 3.75, 6.91], "O93": [3.77, 5.53, 3.96], "O96": [2.75, 3.47, 4.59], "O102": [0.14, 3.08, 11.21], "O103": [1.82, 0.9, 0.62], "O104": [1.57, 4.25, 2.34], "O111": [3.89, 4.31, 1.02], "C113": [8.21, 1.99, 2.85]}}, {"charge": "−1", "unpaired_electrons": 1, "carriers": "on or beside the defect", "formation_energy_in_r2scan_ev": 7.02, "correction_included_in_hse06_ev": -0.03, "bonds_of_the_added_C": "O at 1.37, Al at 2.04, Hf at 2.27, Hf at 2.37 Å", "atoms_with_most_spin": [{"atom": "C113", "spin": 0.59}, {"atom": "O58", "spin": 0.13, "from_the_added_atom_angstrom": 1.4, "bonds": "C at 1.37, Hf at 2.19, Hf at 2.39, Hf at 2.45 Å"}], "unpaired_electrons_tried_in_either_method": [1, 3], "starts": {"HSE06": 1, "r²SCAN": 38}, "largest_force_ev_per_angstrom": 0.025, "relaxed_positions_of_atoms_that_moved_over_0.15_angstrom": {"Al5": [4.76, 7.63, 1.77], "Al8": [6.1, 2.26, 2.95], "Al10": [5.59, 10.37, 2.58], "Al11": [7.18, 8.12, 3.93], "Al12": [9.59, 3.94, 0.43], "Al13": [7.77, 1.24, 5.45], "Al18": [8.32, 11.16, 2.66], "Al22": [3.38, 3.88, 3.2], "Hf30": [9.24, 9.47, 5.8], "Hf33": [9.88, 2.63, 3.62], "O44": [3.01, 6.89, 0.96], "O49": [5.46, 0.67, 3.56], "O52": [7.08, 10.67, 6.12], "O55": [8.39, 1.5, 7.16], "O57": [6.3, 2.61, 1.16], "O58": [10.8, 11.28, 5.9], "O59": [9.39, 4.62, 3.61], "O66": [1.83, 5.34, 10.37], "O68": [6.04, 8.71, 2.74], "O78": [7.82, 1.69, 3.46], "O81": [9.54, 2.4, 1.52], "O83": [8.38, 9.59, 3.59], "O85": [6.89, 11.07, 1.6], "O86": [5.24, 3.75, 3.28], "O87": [10.41, 5.36, 1.13], "O90": [9.75, 10.75, 1.72], "O93": [3.76, 5.51, 4.11], "O97": [9.09, 10.0, 7.75], "O102": [0.37, 3.3, 10.67], "O104": [2.02, 4.42, 2.17], "O110": [4.0, 10.54, 1.97], "O111": [4.18, 4.15, 0.55], "C113": [9.62, 0.63, 4.86]}}, {"charge": "−2", "unpaired_electrons": 0, "carriers": "on or beside the defect", "lowest_of_the_charges_tried_at_fermi_levels": "above 3.31 eV and below 3.88 eV", "formation_energy_in_r2scan_ev": 9.43, "correction_included_in_hse06_ev": 0.26, "bonds_of_the_added_C": "O at 1.48, Al at 2.00, Hf at 2.21, Hf at 2.23 Å", "other_minima": [{"uncorrected_energy_over_this_in_hse06_ev": 0.13, "unpaired_electrons": 0}], "unpaired_electrons_tried_in_either_method": [0, 2], "starts": {"HSE06": 2, "r²SCAN": 47}, "largest_force_ev_per_angstrom": 0.013, "relaxed_positions_of_atoms_that_moved_over_0.15_angstrom": {"Al5": [4.76, 7.64, 1.78], "Al8": [6.09, 2.27, 2.9], "Al10": [5.64, 10.39, 2.6], "Al11": [7.18, 8.11, 3.93], "Al18": [8.46, 11.23, 2.78], "Al22": [3.38, 3.87, 3.21], "Hf30": [9.24, 9.56, 5.7], "Hf33": [9.88, 2.59, 3.64], "O44": [3.02, 6.89, 0.96], "O49": [5.44, 0.7, 3.57], "O52": [7.06, 10.7, 6.12], "O55": [8.37, 1.49, 7.18], "O57": [6.26, 2.62, 1.12], "O58": [10.72, 11.29, 5.86], "O59": [9.37, 4.61, 3.62], "O66": [1.81, 5.34, 10.38], "O68": [6.02, 8.71, 2.75], "O73": [0.8, 7.27, 2.15], "O78": [7.76, 1.8, 3.44], "O81": [9.52, 2.33, 1.51], "O83": [8.36, 9.54, 3.56], "O85": [6.97, 11.11, 1.68], "O86": [5.24, 3.75, 3.25], "O87": [10.4, 5.32, 1.16], "O93": [3.76, 5.5, 4.11], "O97": [9.07, 9.99, 7.71], "O102": [0.36, 3.28, 10.71], "O104": [2.02, 4.42, 2.17], "O110": [4.04, 10.53, 1.98], "O111": [4.16, 4.17, 0.52], "C113": [9.5, 0.65, 4.68]}}, {"charge": "−3", "unpaired_electrons": 1, "carriers": "on or beside the defect", "formation_energy_in_r2scan_ev": 13.5, "correction_included_in_hse06_ev": 0.85, "bonds_of_the_added_C": "Al at 1.97, Al at 2.00, Hf at 2.16, Hf at 2.25 Å", "atoms_with_most_spin": [{"atom": "C113", "spin": 0.62}, {"atom": "O78", "spin": 0.12, "from_the_added_atom_angstrom": 2.4, "bonds": "Al at 1.75, Al at 1.94, Hf at 2.14 Å"}], "unpaired_electrons_tried_in_either_method": [1], "starts": {"HSE06": 1, "r²SCAN": 41}, "largest_force_ev_per_angstrom": 0.018, "relaxed_positions_of_atoms_that_moved_over_0.15_angstrom": {"Al8": [6.2, 2.47, 2.94], "Al11": [7.25, 8.14, 3.95], "Al13": [7.69, 1.49, 5.4], "Al18": [8.58, 11.08, 2.64], "Al22": [3.34, 3.86, 3.22], "Hf30": [9.28, 9.78, 5.61], "Hf33": [9.84, 2.67, 3.57], "O44": [2.87, 6.81, 0.94], "O52": [7.05, 10.84, 6.13], "O57": [6.31, 2.67, 1.13], "O58": [10.91, 11.03, 6.07], "O78": [7.71, 2.63, 3.83], "O80": [6.07, 2.26, 5.72], "O81": [9.46, 2.27, 1.46], "O83": [8.48, 9.4, 3.42], "O90": [9.88, 10.57, 1.55], "O95": [8.17, 6.72, 3.52], "O97": [9.02, 10.01, 7.67], "O99": [7.7, 8.33, 5.66], "O102": [0.37, 3.23, 10.73], "O104": [1.99, 4.37, 2.16], "O109": [1.43, 1.14, 7.65], "O111": [4.17, 4.19, 0.52], "C113": [9.07, 0.73, 4.16]}}, {"charge": "−4", "unpaired_electrons": 0, "carriers": "on or beside the defect", "lowest_of_the_charges_tried_at_fermi_levels": "above 3.88 eV", "formation_energy_in_r2scan_ev": 15.5, "correction_included_in_hse06_ev": 1.53, "bonds_of_the_added_C": "Al at 1.91, Al at 1.92, Al at 1.93, Hf at 2.08 Å", "unpaired_electrons_tried_in_either_method": [0], "starts": {"HSE06": 1, "r²SCAN": 30}, "largest_force_ev_per_angstrom": 0.018, "relaxed_positions_of_atoms_that_moved_over_0.15_angstrom": {"Al4": [1.93, 4.42, 8.55], "Al8": [6.41, 2.44, 3.76], "Al9": [2.72, 6.74, 10.08], "Al13": [8.23, 1.0, 5.47], "Al17": [1.16, 5.8, 1.73], "Al18": [8.51, 11.91, 2.34], "Al20": [8.59, 5.87, 4.93], "Al22": [3.62, 3.97, 2.95], "Al27": [0.76, 7.34, 5.31], "Al28": [5.8, 5.65, 3.78], "Hf29": [10.28, 9.03, 2.9], "Hf30": [9.46, 9.11, 5.93], "Hf33": [9.99, 2.98, 3.64], "Hf34": [2.38, 0.55, 2.68], "Hf36": [2.93, 5.14, 5.74], "O43": [0.91, 5.57, 5.45], "O44": [2.48, 6.78, 1.04], "O47": [9.1, 5.45, 6.63], "O48": [10.89, 7.95, 6.93], "O49": [5.53, 0.85, 3.66], "O50": [2.61, 7.32, 5.46], "O52": [7.08, 10.76, 6.18], "O54": [1.34, 9.79, 2.61], "O55": [8.43, 1.52, 7.19], "O57": [6.33, 2.79, 0.67], "O58": [9.95, 11.12, 5.91], "O60": [13.24, 9.27, 0.5], "O61": [0.38, 9.05, 4.78], "O66": [2.0, 5.15, 10.2], "O68": [6.18, 9.02, 2.92], "O70": [4.73, 9.33, 5.79], "O73": [0.81, 7.28, 2.72], "O77": [6.95, 4.98, 5.06], "O78": [8.49, -1.45, 3.68], "O80": [6.04, 2.37, 5.51], "O81": [9.3, 2.33, 1.3], "O83": [9.75, 7.28, 4.71], "O86": [5.59, 3.86, 3.11], "O89": [7.29, 3.81, 7.61], "O90": [9.78, 10.79, 1.74], "O93": [3.97, 5.48, 3.99], "O95": [7.69, 6.67, 3.45], "O96": [2.82, 3.44, 4.59], "O99": [7.62, 8.14, 5.86], "O106": [2.97, 5.74, 7.91], "O109": [1.37, 0.92, 7.32], "O111": [4.05, 4.34, 1.05], "C113": [8.25, 1.86, 3.77]}}]}